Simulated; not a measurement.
{"formula": "Ba2CoIr", "space_group": "R3m", "property": "magnetic moments under pressure", "method": {"name": "r²SCAN+rVV10, from cells of slightly less and more volume with the shape and atoms relaxed, at 0 K", "program": "dft", "known_error": "In our tests of r²SCAN on three strongly magnetic metals, the net moment's fall with pressure was within 12% of the measured one in two of them, but three times too small in YFe₂, and in 29 crystals whose d ln m/d ln V was 1 or more, another meta-GGA found no magnetic order in half, and typically differed by a factor of two in the rest."}, "notes": ["Its molecules, chains or layers are only weakly bound to one another, so the modulus, and any slope per GPa, is rough.", "The values leave out spin–orbit coupling.", "The remaining notes are on the crystal's structure and ground state.", "r²SCAN puts the magnetic metals Cr, Fe and Co too low in energy beside many of their compounds, so one that has been made can seem unstable, most of all where that element is among its competing phases.", "r²SCAN+rVV10 can give a metal moments that are too large, or that the real one lacks, and can choose the wrong order."], "caution": "Some of these results are doubtful; see the notes after them.", "values": {"log_moment_slope_with_log_volume": 0.48, "hydrostatic_bulk_modulus_GPa": 20.1}, "structure": {"cell": {"a": 4.218, "c": 25.637}, "sites": [["Ba", "3a", 0, 0, 0], ["Ba", "3a", 0, 0, 0.1694], ["Co", "3a", 0, 0, 0.4179], ["Ir", "3a", 0, 0, 0.7515]], "relaxed_in": "r²SCAN+rVV10", "starting_structure": "a calculated one from the Alexandria database"}, "ground_state": {"method": "r²SCAN+rVV10", "program": "dft", "energy_above_hull_meV_per_atom": 106, "magnetic_order": "ferromagnetic"}, "notes_on_the_results": {"notes": ["With 2% less and more volume (steps of 0.02 in ln V), and the shape and atoms relaxed, in the same magnetic order, the pressure changes by +0.42 and −0.38 GPa, which is a bulk modulus of 20.1 GPa. Each 1% of volume changes a by 0.17% and c by 0.65%.", "The integral of the spin density's size, which is 0.79 μB per atom, changes by −1.07% when squeezed and by +0.87% when stretched, so d ln m/d ln V is 0.48. The net moment changes by −0.005 and −0.001 μB per formula unit.", "In this method a strain lowers the structure's energy, so it is mechanically unstable, and these results are for it with its symmetry kept."]}, "run_times": {"this_property": ["r²SCAN+rVV10 relaxation in a fixed cell, 5 runs (4 atoms, 2,048 k-points, spin-polarised): from 51 s (2 steps) to 74 s (3 steps) on 16 vCPUs (Intel Xeon), summing to 5.3 min."]}}